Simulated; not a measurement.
{"formula": "AuAlSe2", "space_group": "P2_1/m", "property": "band gap", "method": {"name": "HSE06, without phonons or spin–orbit coupling, but for the values that name the coupling", "program": "dft", "known_error": "In our tests HSE06 closed several narrow gaps, of up to 0.3 eV, and an optical one of 0.75 eV. A zero can also be false where the real crystal has a lower symmetry."}, "notes": ["The calculation keeps the crystal's symmetry, so it could miss a gap that needs orbitals or charges to order, or atoms to pair."], "caution": "The crystal's structure or ground state is in some doubt; see the notes after the results.", "structure": {"cell": {"a": 7.669, "b": 3.783, "c": 7.954, "beta": 116.75}, "sites": [["Au", "2e", 0.1064, 0.25, 0.1155], ["Al", "2e", 0.5228, 0.25, 0.85], ["Se", "2e", 0.6961, 0.25, 0.1961], ["Se", "2e", 0.6949, 0.25, 0.6704]], "relaxed_in": "r²SCAN+rVV10", "starting_structure": "a calculated one from the Alexandria database"}, "values": {"band_gap_eV": 0.0, "band_gap_with_spin_orbit_eV": 0.0}, "ground_state": {"method": "r²SCAN+rVV10", "program": "dft", "energy_above_hull_meV_per_atom": 90, "band_gap_eV": 0.0, "band_gap_with_spin_orbit_eV": 0.0, "magnetic_order": "none"}, "notes_on_the_results": {"notes": ["The valence and conduction bands overlap, by at least 0.34 eV.", "When HSE06 is made self-consistent with spin–orbit coupling, any gap is still under 0.05 eV.", "The remaining notes are on the crystal's structure and ground state.", "Another structure of this formula, one built by analogy with a form of AuAlTe₂, in space group Ibam, lies 89 meV per atom below the crystal."]}, "run_times": {"this_property": ["HSE06 single point with band energies (8 atoms, 80 k-points, bands at 10 k-points): 47 s on 16 vCPUs (Intel Xeon).", "HSE06+SOC single point with band energies (8 atoms, 80 k-points, bands at 3 k-points): 97 s on 32 vCPUs (AMD EPYC).", "Together these used 64 vCPU-minutes."]}}